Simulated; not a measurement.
{"formula": "Rb2InGaBr6", "space_group": "Fm-3m", "property": "band gap", "method": {"name": "HSE06, without phonons or spin–orbit coupling, but for the values that name the coupling", "program": "dft", "known_error": "In our tests on 31 oxides and halides of Zn, Cd, Ga, In, Ge, Sn or Sb, HSE06's gap was nearly always narrower than the measured one, by 0.55 eV on average."}, "notes": ["HSE06's band edges were sought on its k-mesh, at points where the ground state's bands lie at or near their edges, and where its own levels pointed to a narrower gap. So a place that symmetry doesn't fix is usually taken from those bands, and is only rough.", "Coordinates of k are in the reciprocal axes of the conventional cell."], "values": {"band_gap_eV": 1.21, "gap_type": "indirect", "valence_top_at": "X", "conduction_bottom_at": "L", "least_direct_gap_eV": 2.03, "least_direct_gap_at": "near k = (0.71, 0.54, 0.25)", "band_gap_with_spin_orbit_eV": 1.22}, "structure": {"cell": {"a": 11.078}, "sites": [["Rb", "8c", 0.25, 0.25, 0.25], ["In", "4a", 0, 0, 0], ["Ga", "4b", 0.5, 0.5, 0.5], ["Br", "24e", 0.2422, 0, 0]], "relaxed_in": "r²SCAN+rVV10", "starting_structure": "a calculated one from the Open Quantum Materials Database"}, "ground_state": {"method": "r²SCAN+rVV10", "program": "dft", "energy_above_hull_meV_per_atom": 76, "band_gap_eV": 0.88, "magnetic_order": "none"}, "notes_on_the_results": {"notes": ["The gap with spin–orbit coupling is HSE06's, plus the 0.01 eV that the coupling adds to the gap in r²SCAN on this structure."]}, "run_times": {"this_property": ["HSE06 single point with band energies (10 atoms, 4×4×4 k-mesh, bands at 1 k-point): 9 s on 16 vCPUs (AMD EPYC).", "r²SCAN single point, 2 runs (10 atoms): 6 s (3×3×3 k-mesh) and 8 s (5×5×5 k-mesh) on 4 vCPUs (Intel Xeon).", "r²SCAN single point with band energies, 3 runs (10 atoms, 3×3×3 k-mesh): from 8 s (bands at 15 k-points) to 22 s (bands at 22 k-points) on 4 vCPUs (Intel Xeon), summing to 43 s.", "r²SCAN+SOC single point with band energies (10 atoms, 3×3×3 k-mesh, with a search for the band edges over many further k-points): 8 s on 16 vCPUs (Intel Xeon).", "Together these used 8.3 vCPU-minutes.", "Of these, the runs added for a study of the band edges with spin–orbit coupling (methods run: r²SCAN, r²SCAN+SOC) used 5.9 vCPU-minutes.", "A calculation may also rest on runs that weren't added for it."]}}